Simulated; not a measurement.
{"step": "TaCp(CO)2* → Ta(CO)2* + (Cp)*", "abbreviations": {"Cp": "cyclopentadienyl, C5H5"}, "face": "ε-TaN(10-11)", "about": "Part of a network of reactions for the thermal atomic layer deposition of TaN on itself. The slab was cut from the crystal at rev-vdW-DF2's lattice (a = 5.210, c = 2.913 Å), and is 9.2 Å thick, with its lowest 58% of atoms held and N outermost. In rev-vdW-DF2 it had the lowest surface energy of 12 endings with the film's own formula, of 4 low-index faces that aren't polar, each in its smallest cell. In rev-vdW-DF2's tests of this slab with Cl, CO and an adatom, a finer k-mesh than the energies' moved an energy of adsorption by up to 0.02 eV (0.7%), a wider cell (where the site was the same) by 0.006 eV (0.3%), and more held layers by 0.03 eV (1.1%), where the percentages are of those energies' mean size. Vibrations are taken on a rigid slab, so by the reduced mass the stretch of a bond to one of its N, other than H's, can be a quarter or more too low. The film is taken to be this form of the crystal, though it may grow in another, or be amorphous.", "method": "Plane-wave PAW DFT in our DFT code. rev-vdW-DF2 made the structures and vibrations, from starts that learned potentials proposed, and r²SCAN+rVV10, optB88-vdW and RPBE are single points on those structures. optB88-vdW is close kin to rev-vdW-DF2, so their agreement shows little, and RPBE has no dispersion, so it binds large fragments too weakly. A star marks what is adsorbed. Each fragment is alone in its cell on a clean face, where a film that grows is crowded and rough. Energies are electronic, with no zero-point energy unless they say so. The slab is Ta84N84, with its lowest 98 atoms held, in a cell of 1.96 nm² by 25 Å, with a dipole correction. Its k-mesh is 2×2 shifted for structures and 2×2 shifted for energies, which are extrapolated from a Gaussian smearing of 0.2 eV. Each energy had a search for lower electronic states. rev-vdW-DF2's also tested for a magnet, and the other methods have spin only where it found one. Wavenumbers are with the slab held still, so by the reduced mass the stretch of a bond to one of its atoms is too low, by up to about half where that atom is much the lighter. Reactants and products are each at their lowest found, and apart, from runs that aren't among those timed here. Atoms count as bonded within 1.22 times the sum of their covalent radii plus 0.1 Å, and hollows of different stacking aren't told apart.", "search": "The learned potential PET-MAD began 64 scans, and refined the lowest, which it also tried at 24 other places. Another learned potential climbed from 32 copies of the lowest tops. DFT tried 2 of the lowest paths, and a lower one may exist. Moves between sites and conformers are taken to be faster than the step. One calculator jumped between all these structures, which is the likely cause of any warning on its trajectory's energy.", "known_errors": ["Against 15 barriers of small molecules on Ru, Rh, Ir and NiAl, derived from measurements (three are those of functionals that match molecular beams, one of them RPBE), the mean absolute error was 0.41 eV (46% of the mean size) in rev-vdW-DF2, 0.50 (55%) in r²SCAN+rVV10, 0.35 (39%) in optB88-vdW and 0.16 (18%) in RPBE. On average rev-vdW-DF2 put the 7 from the gas 0.56 eV (77%) too low, the 5 splittings on the surface 0.29 eV (31%) too low and the 3 recombinations 0.28 eV (22%) too high. In rev-vdW-DF2, 29 differences between them of over 0.2 eV (0.87 on average) were 58% off, and 86% had the right sign. So rev-vdW-DF2 missed our pass mark (0.2 eV and 25%, with differences under 50% off and 85% right in sign). RPBE met it. Trends between faces are barely tested. No measured case had a halogen, a precursor or a large ligand, or was on Mo or a silicide.", "In all 26 whole reactions that were checked against tabulated enthalpies (of metal halides, carbonyls and RuO₄), all four methods put the way from the gaseous precursor to the film too far uphill, by a mean 1.6 to 1.9 eV a molecule (47% to 57% of the mean size). Their spread doesn't show this error, and how it's shared among the steps is unknown.", "A random 162 steps were searched again on PET-MAD alone, about three times as hard and from another seed. In rev-vdW-DF2 its top was over 0.1 eV lower (about 14% of a typical barrier) in 24, and that much higher in 11. Only 10 of the lower ones were converged saddles that lead to the products, and those were at most 0.5 eV lower.", "As a test of the program alone, VASP made r²SCAN+rVV10 single points on the same structures for 1099 steps of smaller fragments without spin. Its barriers differed from our DFT code's by a mean 0.004 eV (0.6% of their mean size), and by at most 0.03."], "outcome": "The top is a saddle that was converged on DFT's forces, with a negative curvature along its mode. DFT relaxations from its two sides gave the structures before and after it. Those could stop at 0.05 eV/Å, so either may be a shelf and no true minimum.", "top_above_the_reactants_eV": {"rev-vdW-DF2": 1.12, "r²SCAN+rVV10": 1.18, "optB88-vdW": 1.08, "RPBE": 1.32, "range": "0.24 eV, 20% of their mean size (0.10 eV without RPBE)"}, "reaction_energy_eV": {"rev-vdW-DF2": 0.0, "r²SCAN+rVV10": -0.16, "optB88-vdW": 0.1, "RPBE": 0.74, "range": "0.90 eV, 360% of their mean size (0.26 eV without RPBE)", "signs": "differ"}, "rates": {"about": "By transition-state theory, at kT/h over the highest in free energy of the top and the two sides, with no tunnelling, diffusion or count of equivalent paths. Where two fragments meet, a constant is per site, and is to be multiplied by both coverages. The adsorbate's atoms vibrate harmonically on a rigid slab, with imaginary modes and those under 50 cm⁻¹ raised to that, which understates the entropy of what is loosely bound.", "°C": [200, 300, 400], "forward": {"rev-vdW-DF2_zero_point_change_to_the_top_eV": -0.11, "rev-vdW-DF2_prefactor_over_the_top_at_300_°C_per_s": "8.7e+12", "log10_rate_constant_per_s": {"rev-vdW-DF2": [2.1, 4.1, 5.4], "r²SCAN+rVV10": [1.5, 3.6, 5.0], "optB88-vdW": [2.6, 4.5, 5.8], "RPBE": [0.0, 2.3, 3.9], "range": [2.6, 2.2, 1.9], "range_without_RPBE": [1.1, 0.9, 0.8]}}, "backward": {"rev-vdW-DF2_zero_point_change_to_the_top_eV": 0.0, "rev-vdW-DF2_prefactor_over_the_top_at_300_°C_per_s": "7.2e+13", "log10_rate_constant_per_s": {"rev-vdW-DF2": [1.8, 4.0, 5.5], "r²SCAN+rVV10": [-0.5, 2.0, 3.8], "optB88-vdW": [3.4, 5.3, 6.6], "RPBE": [7.6, 8.7, 9.5], "range": [8.1, 6.7, 5.7], "range_without_RPBE": [3.9, 3.3, 2.8]}}}, "in_rev-vdW-DF2": {"apart": {"TaCp(CO)2*": "Ta to 2 N and 4 Ta; C to 2 Ta (×2); O to 1 Ta (×2)", "Ta(CO)2*": "Ta to 2 N and 4 Ta; C to 2 Ta (×2); O to 2 Ta; O to 1 Ta", "(Cp)*": "C to 1 Ta (×2); C to 2 Ta; C to 3 Ta"}, "along_the_path": {"before": {"eV_against_the_top_on_the_structures_mesh": -0.09, "parting_Ta1–C8_Å": 2.35, "bonded": "Ta to 2 N and 4 Ta; C to 1 Ta (×3); C to 2 Ta; O to 1 Ta"}, "top": {"eV_against_the_top_on_the_structures_mesh": 0.0, "parting_Ta1–C8_Å": 2.64, "bonded": "Ta to 2 N and 4 Ta; C to 1 Ta (×3); C to 2 Ta; O to 1 Ta"}, "after": {"eV_against_the_top_on_the_structures_mesh": -1.22, "parting_Ta1–C8_Å": 4.21, "bonded": "Ta to 2 N and 4 Ta; C to 1 Ta (×6); C to 2 Ta; O to 1 Ta"}}, "at_the_top": {"bonds_to_the_slab_Å": {"Ta1–N(s)": [2.06, 2.11], "Ta1–Ta(s)": [2.81, 2.94, 3.23, 3.28], "C2–Ta(s)": [2.62], "C10–Ta(s)": [2.77], "C12–Ta(s)": [2.03], "C14–Ta(s)": [2.23, 2.27], "O15–Ta(s)": [2.06]}, "own_bonds_Å": {"C2–C4": 1.45, "C4–C6": 1.39, "Ta1–C8": 2.64, "C6–C8": 1.43, "C2–C10": 1.45, "C8–C10": 1.42, "Ta1–C12": 2.24, "Ta1–O13": 2.16, "C12–O13": 1.26, "Ta1–C14": 2.1, "C14–O15": 1.34}, "bader_charge_e": -1.26, "bader_charges_e": {"Ta1": 1.9, "C2": -0.32, "C4": -0.07, "C6": -0.02, "C8": -0.21, "C10": -0.12, "C12": -0.04, "O13": -1.15, "C14": -0.37, "O15": -1.08}, "work_function_eV": {"clean": 4.27, "with_it": 4.33}, "d_band_centre_of_the_bonded_atoms_when_clean_eV": 0.89, "largest_move_of_a_slab_atom_Å": 0.17, "wavenumbers_cm-1": "83i 59 94 109 112 136 153 169 186 197 211 292 303 395 408 416 480 551 556 577 614 636 680 701 813 822 857 863 952 982 1031 1051 1088 1145 1216 1279 1340 1380 1408 1428 2881 3024 3110 3138 3161", "structure_Å": "Ta1 0.00 0.00 1.04; C2 -1.49 3.88 1.54; H3 -2.39 4.53 1.61; C4 -0.16 4.27 1.98; H5 0.28 5.26 1.87; C6 0.45 3.18 2.57; H7 1.47 3.15 2.94; C8 -0.47 2.08 2.60; H9 -0.43 1.26 3.32; C10 -1.67 2.51 1.98; H11 -2.63 2.02 2.08; C12 2.13 0.66 1.25; O13 1.78 -0.01 2.27; C14 -2.04 -0.41 0.74; O15 -3.21 -0.69 1.34; Ta(s) -1.19 -1.11 -1.25; Ta(s) 2.12 -1.60 -0.87; Ta(s) -1.63 2.13 -0.76; N(s) -0.10 0.73 -0.87; Ta(s) 1.86 1.72 -0.45; N(s) 0.36 -1.88 0.14; Ta(s) -1.80 5.49 -0.52; Ta(s) -3.86 -0.03 -0.50"}}, "notes": ["Whatever has over nine atoms other than H is in a wider cell than the rest. Each energy is taken against its own cell's clean slab."], "doubts": ["Some of these results are doubtful; see the notes after them."], "notes_on_the_results": {"doubts": ["TaCp(CO)2* has a pose 0.38 eV lower in rev-vdW-DF2 that counts as broken, though its Ta–C distance is only 2.97 Å, so its energy depends on where a bond is taken to end."]}, "run_times": ["a search for a fragment's poses with the learned potential PET-MAD (183 atoms): 1,362 s on 16 vCPUs (AMD EPYC).", "a search for a step's saddles with the learned potential PET-MAD (183 atoms): 6,650 s on 16 vCPUs (AMD EPYC).", "rev-vdW-DF2 search for a saddle and its ends in our DFT code, with the learned potential PET-MAD choosing the steps (183 atoms): 5,018 s on 16 vCPUs (AMD EPYC).", "rev-vdW-DF2 relaxation of a slab in our DFT code (168 atoms): 202 s on 16 vCPUs (Intel Xeon).", "rev-vdW-DF2 single point on a slab in our DFT code, with a search for lower electronic states, 2 runs (168 atoms): 214 to 3,663 s each on 16 vCPUs (AMD EPYC, Intel Xeon).", "r²SCAN+rVV10 single point on a slab in our DFT code, with a search for lower electronic states, 2 runs (168 to 183 atoms): 451 to 904 s each on 16 vCPUs (AMD EPYC, Intel Xeon).", "optB88-vdW single point on a slab in our DFT code, with a search for lower electronic states, 2 runs (168 to 183 atoms): 220 to 361 s each on 16 vCPUs (AMD EPYC, Intel Xeon).", "RPBE single point on a slab in our DFT code, with a search for lower electronic states, 2 runs (168 to 183 atoms): 137 to 170 s each on 16 vCPUs (AMD EPYC, Intel Xeon).", "searches for saddles and their ends with a learned potential, and not DFT (183 atoms): 57 s on one shared H100.", "a run of our DFT code that needed more memory (183 atoms): 2,219 s on 16 vCPUs (Intel Xeon).", "rev-vdW-DF2 single point on a slab in our DFT code, with a search for lower electronic states (183 atoms): 1,106 s on 32 vCPUs (Intel Xeon).", "rev-vdW-DF2 force constants of an adsorbate by finite differences in our DFT code, 3 runs (183 atoms): 2,919 to 3,417 s each on 16 vCPUs (AMD EPYC, Intel Xeon)."]}